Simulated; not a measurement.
{"film": "CoAl", "face": "CoAl(110)", "precursor": "Co(iPr-amd)2", "co_reactants": ["AlCl3", "H2"], "abbreviations": {"HiPr-amd": "N,N'-diisopropylacetamidine, C8H18N2", "iPr-amd": "N,N'-diisopropylacetamidinate, C8H17N2"}, "about": "A calculated cycle of thermal atomic layer deposition (ALD), in growth on one face of the film itself, so it says nothing of nucleation on another material. Its values are calculated, and use a measurement only where they say so. The precursor and the process may never have been tried, and volatility wasn't calculated. * marks an adsorbed species, (g) a gas and (s) a solid. Formulas show which atoms are joined, and no multiple bonds.", "caveat": "In rev-vdW-DF2's tests of this slab with Cl, CO and an adatom, a finer k-mesh than the energies' moved an energy of adsorption by up to 0.02 eV (0.8%), a wider cell (where the site was the same) by 0.006 eV (0.3%), and more held layers by 0.04 eV (1.9%), where the percentages are of those energies' mean size. The clean slab has no moment in rev-vdW-DF2, but r²SCAN+rVV10 has a magnetic state that is 41 meV an atom lower, which isn't used.", "series": ["Thermal ALD on CoAl(110) with AlCl3 and then H2, in which the metal's precursor changes", "Thermal ALD on CoAl(110) from Co(iPr-amd)2, in which the co-reactant changes", "Thermal ALD from Co(iPr-amd)2 and AlCl3 and then H2, in which the film or its face changes"], "conditions": "Co(iPr-amd)2 at 10 Pa for 2 s, then AlCl3 at 100 Pa for 10 s, then H2 at 100 Pa for 10 s, each followed by 5 s in vacuum. Single AlCl3 units are in equilibrium with larger molecules, which are taken to land as such units with no barrier.", "method": {"slab": "The slab was cut from the crystal at rev-vdW-DF2's lattice (a = 2.839 Å), and is 6.2 Å thick, with its lowest 50% of atoms held and Al and Co outermost. It's the face that NiAl and RhAl have lowest in rev-vdW-DF2, and its surface energy is 5% above that of CoAl's own lowest, (210), at the middle of the film's range of chemical potentials.", "dft": "Plane-wave PAW DFT in our DFT code. Each adsorbed fragment and each step was calculated alone on a slab about 11 to 14 Å wide. Learned potentials proposed poses and paths, and rev-vdW-DF2 gave the structures and the adsorbates' harmonic vibrations. r²SCAN+rVV10, optB88-vdW and RPBE are single points on those. optB88-vdW is close kin to rev-vdW-DF2, so their agreement shows little. RPBE has no dispersion, and can leave a molecule unbound on those structures, which acts as a false barrier to its landing, so its kinetics means little for bulky precursors. r²SCAN+rVV10 would make this slab a magnet, so for states with a moment it ran without spin, and rev-vdW-DF2's change with spin was added. ", "network": "The steps were listed by rule: the loss of each ligand, the scissions of small fragments, chosen transfers of H and of ligands, and the ways to volatile products. A step outside that list may be faster. A metal complex or silane that any of our cycles doses is taken only in the pose in which it lands, even where a step makes it on the face. Some have a form that is lower by 0.2 to about 2 eV, so such a step can be far too slow. A larger ligand breaks down only by the one or two routes that a rough search with the learned potential PET-MAD found easiest, and takes H in one order. That choice matters: for one Ru precursor, adding other cycles' carbon fragments cut the growth 7 to 600 times, and the precursor's own deposition thousands of times. The co-reactant by itself runs on all this cycle's steps, which depend on the precursor's ligands, so its own deposit, and whether growth counts as self-limited, can differ greatly between cycles on one face.", "rates": "Harmonic transition-state theory, on the adsorbates' own modes less a saddle's lowest, with those under 50 cm⁻¹ raised to that, and ideal gases with their full entropy. There's no tunnelling, and equivalent paths count once. Diffusion and a molecule's landing in its adsorbed state are assumed to have no barrier. An atom joins or leaves a solid, with no barrier, as a bare adatom. On a flat face a lone one usually lies well above the solid, so the last ligand may leave more easily at a real step or island. A metal atom can also do so with one of the face's O, as at a kink, and in a further run with one halogen. Either can give etching, which may or may not be real. Where DFT's layers of a compound film's own elements, or of Al or Zn, gather into islands, atoms also pass straight between those and the solids, which can speed etching as well as growth, though a step's values are a lone adatom's. Other atoms first have to leave theirs.", "simulation": "Our own mean-field rate equations, with 15 sites a nm² and nothing fitted to measurements, ran from the clean face for up to 100 cycles. Residues can go on building up for thousands, so even a growth that isn't marked as still changing may later fall, or stop. By-products never return, one with a metal, Si or B but no C or H leaves no faster than its vapour pressure in that functional allows (where it isn't also a reactant, and the calculated solids and 100 Pa of O2 can make it up; RPBE's is often many powers of ten above the others', and can give false etching), and the face keeps its structure. In a cycle, residues stay on top and block the face, and a solid that their chemical potentials favour is only noted. The precursor was also run by itself, on the steps that all its cycles on this face share, and once more with its metal's carbides, nitrides, oxides and phosphides free to grow and one atomic layer of the film within reach. Any carbon of its own can also become graphite, with no barrier, in a third such run, and in no other. In those three its own O, and its N except on a nitride, are crowded as its other fragments are. No other solid has a surface of its own, so the model can miss the growth of an oxide that ends a real window. The cycles ended sooner only where they repeated exactly, or were very slow to integrate. Any others are marked as still changing if their deposit varied by over 5% plus 0.005 atoms a nm² in the last 30, unless they swing. A swing's mean can depend on the time steps. The metal and each calculated compound of the film's two elements can grow, with no barrier to nucleation or to mixing, though a bare metal atom reaches a compound only through its pure solid, and one atomic layer of the earlier film can react in each cycle, or in the whole of a reactant's run by itself. Many windows rest on that depth. Bare foreign adatoms that are under 1e-20 a site name no solid, unless the face also holds islands of them, or bare carbon chains.", "crowding": "A fragment's binding weakens as in DFT's layers of it, or of one with the same two or more atoms other than H, and steeply beyond the densest, which a small cell can make too sharp for a large ligand. Any other, and NH3, is raised by the layer's spreading pressure times its van der Waals footprint, and if it's volatile by at most its binding. Any attraction in DFT's layers is left out, unless single atoms gather into islands. A gas with a calculated vapour pressure counts as volatile above 1e-4 Pa, a sharp switch that can itself start or stop the growth. Only this cycle's own layers lend their curves, so another cycle on this face may crowd the same fragment differently. A molecule that may lie on top of the layer takes almost no room, so one that evaporates slowly can pile up past a layer. A metal complex's saddle is raised as its reactants are, and any other by the mean of its two sides. There are no hydrogen bonds between unlike species, so NH3 and H2O are hindered too much. In 5678 of our rev-vdW-DF2 calculations of a fragment or a saddle in a layer of another, made after this rule was chosen, the mean rise was 0.52 eV, and 0.80 eV by this rule, whose mean error was 0.50 eV (77% of the rises' mean size). 40% of those layers were of O, CO, Cl or F, and 75% on pure metals. A full layer can jam, since a step's products need their whole size in it, which can give a false lack of growth. Growth can be very sensitive to those sizes: making one residue 7% smaller cut one cycle's a hundredfold, and giving fragments that differ only in H their own sizes, in place of one, moved some onsets by over 200 K, in several functionals alike. The model also assumes that H crowds only H, that bare metal atoms crowd only each other, that a co-reactant's own O, N, halogen, Si, B, Al or Zn species crowd only each other (but for O beside a halide or oxide precursor), and that all the rest crowd each other. In DFT's layers those groups do crowd each other. The assumption stands in for a real layer's defects and for reactions on top of it, so the groups' amounts can add up to more than a real face holds. One further run has a single group. Where a layer was calculated in two cells, and its lone fragment binds more strongly in the wider one than in the narrower, that gain is left out, as is any smaller repulsion."}, "checks_against_measurements": ["This model missed our pass mark against published processes (70% of each outcome right, and temperatures within 50 K, better than guessing their median and 75% in order). So did an earlier version, whose cases guided its changes. It ran at its own doses, on flat faces, and is fitted to no case, but wasn't built blind to any. Growth counted, self-limited or not, at any temperature that the paper tried, unless one foreign solid stayed favoured. The figures are rev-vdW-DF2's. Its new cases are too few for a pass. Of 6 processes that grew the metal, it grew it in 3, but all of those are just old cases with one more dose. In 6 that grew an oxide or a nitride, it grew no metal, but nothing else either. For 7 precursors, its temperatures of decomposition were a mean 219 K from the published ones (42% of the absolute temperature; +162 K with its sign), or 120 K (23%; +40 K) if their carbon can become graphite, against 85 K for guessing their median. Many of the published ones are only upper bounds, and one is disputed. On the old cases, which are no test of the changes, it grew the metal in 19 of the 24 that did (RPBE in 4, and rev-vdW-DF2 in 2 if every adsorbate crowds every other), and wrongly in 3 of the 11 that didn't. It was off by 78 K (16%; +58 K) in 18 lowest reported temperatures of growth, against 47 K for guessing, and by 267 K (50%; +255 K) in 8 of decomposition, or 126 K (24%; +37 K) with graphite, against 86 K. Temperatures outside 50 to 650 °C count as those ends, and without graphite 9 of the 15 precursors didn't decompose below 650 °C. Most of the processes that grew the metal burn the ligands of Ru, Rh or Ir, and none confirms the model's growth from a chloride, or of a silicide or an aluminide.", "Against the tabulated enthalpies of 26 whole reactions of 12 precursors (halides, carbonyls and RuO₄), for each molecule of precursor, the mean absolute error was 1.57 eV (47% of the mean size) in rev-vdW-DF2, 1.59 (47%) in r²SCAN+rVV10, 1.94 (57%) in optB88-vdW and 1.76 (52%) in RPBE. Every one was too far uphill in every method, so the methods' spread doesn't show this error. VASP repeated three of them in all but RPBE, and was a further 0.05 to 0.36 eV uphill (2% to 13% of the error). In rev-vdW-DF2, 93 differences between them of over 0.3 eV (5.1 on average) were 15% off, and 95% had the right sign. So rev-vdW-DF2 missed our pass mark (0.5 eV and 15%). For 3 that burn two precursors' ligands, the mean absolute error was 5.53 eV (8.9% of the mean size) in rev-vdW-DF2, 4.46 (7.1%) in r²SCAN+rVV10, 5.67 (9.1%) in optB88-vdW and 4.88 (7.8%) in RPBE. So rev-vdW-DF2 missed our pass mark (the same).", "Against 15 barriers of small molecules on Ru, Rh, Ir and NiAl, derived from measurements (three are those of functionals that match molecular beams, one of them RPBE), the mean absolute error was 0.41 eV (46% of the mean size) in rev-vdW-DF2, 0.50 (55%) in r²SCAN+rVV10, 0.35 (39%) in optB88-vdW and 0.16 (18%) in RPBE. On average rev-vdW-DF2 put the 7 from the gas 0.56 eV (77%) too low, the 5 splittings on the surface 0.29 eV (31%) too low and the 3 recombinations 0.28 eV (22%) too high. In rev-vdW-DF2, 29 differences between them of over 0.2 eV (0.87 on average) were 58% off, and 86% had the right sign. So rev-vdW-DF2 missed our pass mark (0.2 eV and 25%, with differences under 50% off and 85% right in sign). RPBE met it. Trends between faces are barely tested. No measured case had a halogen, a precursor or a large ligand, or was on Mo or a silicide.", "Against 9 binding energies of H, O and small molecules on Ru, Rh and Ir, derived from measurements, the mean absolute error was 0.33 eV (29% of the mean size) in rev-vdW-DF2, 0.49 (43%) in r²SCAN+rVV10, 0.33 (29%) in optB88-vdW and 0.29 (25%) in RPBE. In rev-vdW-DF2, all of them were too strong. RPBE's error is mostly that of NH₃ and two alkanes, which it binds too weakly or not at all. In rev-vdW-DF2, 7 differences between them of over 0.2 eV (0.61 on average) were 25% off, and 100% had the right sign. So rev-vdW-DF2 missed our pass mark (0.2 eV and 25%, with differences under 50% off and 85% right in sign). Trends between faces are barely tested. No measured case had a halogen, a precursor or a large ligand, or was on Mo or a compound."], "this_network": {"fragments": 84, "steps": {"with a saddle": 116, "with no saddle on their lowest proposed path": 2, "with an estimated top": 2, "dropped, since a fragment of theirs falls apart by itself": 1}, "layers": 16}, "how_steps_are_given": "Each functional's list is the reaction energy and the barrier (electronic, in eV), and log10 of the rate constant per second at 200, 300 and 400 °C. All are for the bare face, and count from reactants that lie apart, so crowding changes them. A rate is the constant times each reactant's coverage, and a landing's is for one site at its dose's pressure. The bonds and the prefactor are rev-vdW-DF2's, and the prefactor goes with the electronic barrier at 300 °C. The lists of fastest steps rank only scissions, chosen transfers and desorption, and not additions or most other reverse steps, which may be faster.", "cycle": {"simulation": "rev-vdW-DF2's at 350 °C", "outcome": "self-limited growth, off the film's composition, with solid AlN favoured", "its last cycle's balance for each Co atom, to two figures, without traces but with side reactions, which an endless supply of gas can make huge": "Co(iPr-amd)2(g) + 0.16 AlCl3(g) + 6.2 H2(g) → 0.034 CoAl(s) + 0.97 Co(s) + 0.21 Al(iPr-amd)Cl2(g) + CH3CN(g) + 0.95 C2H4(g) + 2.2 HCN(g) + 8.1 CH4(g) + 0.26 HCl(g) + 0.33 NH3(g)", "route": "One closed route along that cycle's net flows, for one unit of Co. Others run beside it, so its net reaction needn't be the balance. On balance this route takes up no AlCl3.", "net": {"reaction": "Co(iPr-amd)2(g) + 9 H2(g) → Co(s) + 4 HCN(g) + 12 CH4(g)", "electronic energy, and free energy at 200, 300 and 400 °C with each gas at 1 bar, in eV": {"rev-vdW-DF2": [-2.42, -7.17, -8.25, -9.28], "r²SCAN+rVV10": [-2.23, -6.98, -8.06, -9.09], "optB88-vdW": [-2.5, -7.25, -8.33, -9.36], "RPBE": [-5.64, -10.39, -11.47, -12.5]}, "agreement": "The functionals agree on the sign at 300 °C, where they differ by up to 3.41 eV, or 38% of its mean size.", "by_other_methods": {"about": "Enthalpy at 298 K, partly from measurement. The gases and the solid's free atoms are in each method, in Gaussians, with rev-vdW-DF2's vibrations. The atoms condense by their elements' measured enthalpies of sublimation (CRC Handbook, 2000), and a compound forms from its elements in rev-vdW-DF2. It has no spin–orbit coupling, whose lowering of a heavy atom would put deposition further downhill. No rate or simulation uses it. Against the tabulated enthalpies of 12 reductions of gaseous halides and oxides by H₂, the mean absolute error was 0.46 eV (20% of the mean size) in ωB97M-V, 0.55 (23%) in ωB97M(2) and 0.35 (15%) in CCSD(T). So ωB97M-V missed our pass mark (0.5 eV and 15%). On the 26 reactions by which the slabs' methods were checked, the mean absolute error was 0.72 eV (21% of the mean size) in ωB97M-V, 0.85 (25%) in ωB97M(2) and 0.32 (9.4%) in CCSD(T). On the 3 that burn ligands, the mean absolute error was 1.68 eV (2.7% of the mean size) in ωB97M-V, 1.68 (2.7%) in ωB97M(2) and 0.32 (2.1%) in CCSD(T) (on the 1 that gave a value). No scored case had Rh or Ir. The double hybrid ωB97M(2) can break down on Ni and Co complexes: it gives 4.0 eV for Ni(CO)4 → Ni + 4 CO, over twice CCSD(T)'s 1.9. No scored case had Co.", "enthalpy_at_25_°C_eV": {"ωB97M-V": -2.57, "ωB97M(2)": -2.62}}}, "doses": [{"dose": "Co(iPr-amd)2", "sum": "Co(iPr-amd)2(g) → Co* + 17 H2(g) + 4 C2* + 4 CN* + 4 C*", "steps": [{"step": "Co(iPr-amd)2(g) → Co(iPr-amd)2*", "rev-vdW-DF2": [-2.75, 0.0, 3.6, 3.6, 3.6], "r²SCAN+rVV10": [-2.15, 0.0, 3.6, 3.6, 3.6], "optB88-vdW": [-2.95, 0.0, 3.6, 3.6, 3.6], "RPBE": [0.74, 0.74, -12.5, -11.1, -10.1]}, {"step": "Co(iPr-amd)2* → Co(CH3CH(CH2)NC(CH3)NCH(CH3)CH3)(iPr-amd)* + H*", "rev-vdW-DF2": [-1.08, 0.47, 5.8, 6.5, 7.0], "r²SCAN+rVV10": [-1.19, 9.4, 9.5, 9.6], "optB88-vdW": [-0.88, 0.77, 2.6, 3.9, 4.8], "RPBE": [-0.44, 1.42, -4.3, -1.8, -0.1], "bonds_at_the_saddle": "C–H 1.48 Å", "log10_prefactor": 10.7}, {"step": "Co(CH3CH(CH2)NC(CH3)NCH(CH3)CH3)(iPr-amd)* → Co(iPr-amd)* + CH3CH(CH2)NC(CH3)NCH(CH3)CH3*", "rev-vdW-DF2": [-0.95, 0.93, 2.8, 4.5, 5.7], "r²SCAN+rVV10": [0.73, 4.9, 6.2, 7.1], "optB88-vdW": [-0.77, 1.02, 1.8, 3.7, 5.0], "RPBE": [-1.05, 1.17, 0.2, 2.4, 3.9], "bonds_at_the_saddle": "Co–N 2.42 Å", "log10_prefactor": 12.7}, {"step": "Co(iPr-amd)* → Co* + iPr-amd*", "rev-vdW-DF2": [-0.01, 0.48, 7.7, 8.6, 9.3], "r²SCAN+rVV10": [0.7, 5.4, 6.8, 7.7], "optB88-vdW": [0.06, 0.45, 8.0, 8.9, 9.5], "RPBE": [0.39, 0.42, 8.0, 8.8, 9.4], "bonds_at_the_saddle": "Co–N 2.45 Å", "log10_prefactor": 12.9}, {"step": "iPr-amd* → CH3CH(CH2)NC(CH3)NCH(CH3)CH3* + H*", "rev-vdW-DF2": [-0.71, 0.37, 10.4, 10.9, 11.3], "r²SCAN+rVV10": [-0.93, 0.28, 11.4, 11.7, 11.9], "optB88-vdW": [-0.59, 0.47, 9.4, 10.0, 10.5], "RPBE": [-0.55, 0.43, 9.7, 10.3, 10.7], "bonds_at_the_saddle": "C–H 1.45 Å", "log10_prefactor": 14.1}, {"step": "CH3CH(CH2)NC(CH3)NCH(CH3)CH3* → CH3CH(CH)NC(CH3)NCH(CH3)CH3* + H*", "times": "2", "rev-vdW-DF2": [-0.18, 0.38, 10.3, 10.9, 11.3], "r²SCAN+rVV10": [-0.18, 0.39, 10.2, 10.7, 11.1], "optB88-vdW": [0.42, 9.9, 10.5, 10.9], "RPBE": [0.43, 9.7, 10.4, 10.8], "bonds_at_the_saddle": "C–H 1.68 Å", "log10_prefactor": 14.2}, {"step": "CH3CH(CH)NC(CH3)NCH(CH3)CH3* → CH3CH(CH3)NC(CH3)N* + CH3CHCH*", "times": "2", "rev-vdW-DF2": [-0.6, 0.83, 5.7, 7.0, 8.0], "r²SCAN+rVV10": [-0.53, 0.9, 4.9, 6.4, 7.5], "optB88-vdW": [-0.66, 0.83, 5.6, 7.0, 8.0], "RPBE": [-1.08, 0.8, 5.9, 7.3, 8.2], "bonds_at_the_saddle": "C–N 2.12 Å", "log10_prefactor": 14.3}, {"step": "CH3CH(CH3)NC(CH3)N* → CH3CH(CH2)NC(CH3)N* + H*", "times": "2", "rev-vdW-DF2": [-0.48, 0.53, 7.6, 8.3, 8.9], "r²SCAN+rVV10": [-0.89, 10.0, 10.3, 10.5], "optB88-vdW": [-0.23, 0.72, 5.6, 6.7, 7.4], "RPBE": [0.87, 4.0, 5.4, 6.3], "bonds_at_the_saddle": "C–H 1.47 Å", "log10_prefactor": 13.0}, {"step": "CH3CH(CH2)NC(CH3)N* → CH3C(N)NCH(CH2)CH2* + H*", "times": "2", "rev-vdW-DF2": [0.0, 1.05, 3.4, 5.1, 6.3], "r²SCAN+rVV10": [1.0, 4.0, 5.6, 6.7], "optB88-vdW": [0.12, 1.17, 2.1, 4.1, 5.4], "RPBE": [0.28, 1.31, 0.6, 2.8, 4.3], "bonds_at_the_saddle": "C–H 1.52 Å", "log10_prefactor": 14.3}, {"step": "CH3C(N)NCH(CH2)CH2* → CH3C(N)NCH(CH)CH2* + H*", "times": "2", "rev-vdW-DF2": [0.47, 9.3, 10.0, 10.5], "r²SCAN+rVV10": [-0.15, 0.5, 8.9, 9.7, 10.3], "optB88-vdW": [-0.1, 0.52, 8.7, 9.5, 10.1], "RPBE": [-0.09, 0.52, 8.7, 9.5, 10.1], "bonds_at_the_saddle": "C–H 1.72 Å", "log10_prefactor": 14.1}, {"step": "CH3C(N)NCH(CH)CH2* → CH3C(N)N* + CH2CHCH*", "times": "2", "rev-vdW-DF2": [-0.43, 0.64, 7.1, 8.2, 9.0], "r²SCAN+rVV10": [-0.36, 0.66, 6.8, 8.0, 8.8], "optB88-vdW": [-0.46, 0.59, 7.6, 8.6, 9.3], "RPBE": [-0.61, 0.58, 7.7, 8.7, 9.4], "bonds_at_the_saddle": "C–N 2.10 Å", "log10_prefactor": 13.8}, {"step": "CH3C(N)N* → CH3CN* + N*", "times": "2", "rev-vdW-DF2": [-0.44, 1.26, 1.0, 3.2, 4.8], "r²SCAN+rVV10": [-0.68, 1.21, 3.7, 5.2], "optB88-vdW": [-0.37, 1.23, 1.3, 3.5, 5.1], "RPBE": [-0.32, 1.25, 1.0, 3.3, 4.9], "bonds_at_the_saddle": "C–N 2.03 Å", "log10_prefactor": 14.3}, {"step": "CH2CHCH* → CHCHCH* + H*", "times": "2", "rev-vdW-DF2": [-0.19, 0.41, 9.5, 10.1, 10.5], "r²SCAN+rVV10": [-0.3, 0.32, 10.5, 10.9, 11.2], "optB88-vdW": [-0.18, 0.43, 9.4, 10.0, 10.4], "RPBE": [0.07, 0.54, 8.2, 9.0, 9.6], "bonds_at_the_saddle": "C–H 1.64 Å", "log10_prefactor": 13.7}, {"step": "CH3CHCH* → CH3CHC* + H*", "times": "2", "rev-vdW-DF2": [-0.48, 11.0, 11.5, 11.9], "r²SCAN+rVV10": [-0.59, 0.38, 10.8, 11.3, 11.7], "optB88-vdW": [-0.43, 0.36, 10.9, 11.5, 11.8], "RPBE": [-0.44, 11.4, 11.9, 12.2], "bonds_at_the_saddle": "C–H 1.56 Å", "log10_prefactor": 14.6}, {"step": "CHCHCH* → C2H2* + CH*", "times": "2", "rev-vdW-DF2": [-0.81, 0.38, 9.1, 9.8, 10.3], "r²SCAN+rVV10": [-1.02, 0.29, 10.0, 10.6, 11.0], "optB88-vdW": [-0.74, 0.45, 8.3, 9.2, 9.8], "RPBE": [-0.9, 0.26, 10.3, 10.8, 11.2], "bonds_at_the_saddle": "C–C 1.86 Å", "log10_prefactor": 13.1}, {"step": "CH3CHC* → CH3CC* + H*", "times": "2", "rev-vdW-DF2": [-0.17, 0.75, 6.9, 8.1, 9.0], "r²SCAN+rVV10": [-0.23, 0.76, 6.8, 8.0, 8.9], "optB88-vdW": [0.8, 6.4, 7.7, 8.6], "RPBE": [-0.1, 0.79, 6.5, 7.8, 8.7], "bonds_at_the_saddle": "C–H 1.44 Å", "log10_prefactor": 14.7}, {"step": "CH3CN* → CH2CN* + H*", "times": "2", "rev-vdW-DF2": [0.4, 1.41, -0.6, 1.7, 3.4], "r²SCAN+rVV10": [0.47, 1.51, -1.7, 0.8, 2.6], "optB88-vdW": [0.41, 1.49, -1.6, 0.9, 2.7], "RPBE": [0.47, 1.51, -1.7, 0.8, 2.6], "bonds_at_the_saddle": "C–H 1.57 Å", "log10_prefactor": 14.1}, {"step": "CH2CN* → CN* + CH2*", "times": "2", "rev-vdW-DF2": [0.05, 1.08, 2.0, 4.0, 5.3], "r²SCAN+rVV10": [-0.21, 1.01, 2.7, 4.5, 5.8], "optB88-vdW": [0.16, 1.15, 1.3, 3.3, 4.8], "RPBE": [0.1, 1.05, 2.4, 4.2, 5.5], "bonds_at_the_saddle": "C–C 1.83 Å", "log10_prefactor": 13.4}, {"step": "CH3CC* → CH2CC* + H*", "times": "2", "rev-vdW-DF2": [0.12, 0.99, 3.4, 4.9, 6.0], "r²SCAN+rVV10": [0.1, 1.0, 3.2, 4.8, 5.9], "optB88-vdW": [0.16, 1.05, 2.7, 4.4, 5.5], "RPBE": [0.19, 1.15, 1.6, 3.5, 4.8], "bonds_at_the_saddle": "C–H 1.59 Å", "log10_prefactor": 13.6}, {"step": "CH2CC* → CHCC* + H*", "times": "2", "rev-vdW-DF2": [0.03, 0.83, 4.7, 6.0, 6.9], "r²SCAN+rVV10": [-0.09, 0.77, 5.3, 6.5, 7.3], "optB88-vdW": [0.1, 0.95, 3.4, 4.9, 6.0], "RPBE": [0.39, 1.12, 3.3, 4.6], "bonds_at_the_saddle": "C–H 1.62 Å", "log10_prefactor": 13.2}, {"step": "CHCC* → C2* + CH*", "times": "2", "rev-vdW-DF2": [-0.06, 0.77, 4.9, 6.3, 7.3], "r²SCAN+rVV10": [-0.04, 0.78, 4.9, 6.3, 7.2], "optB88-vdW": [-0.09, 0.81, 4.5, 6.0, 7.0], "RPBE": [-0.08, 0.68, 5.9, 7.2, 8.0], "bonds_at_the_saddle": "C–C 1.98 Å", "log10_prefactor": 13.1}, {"step": "C2H2* → CHC* + H*", "times": "2", "rev-vdW-DF2": [0.25, 1.17, 2.9, 4.8, 6.2], "r²SCAN+rVV10": [0.3, 1.26, 1.9, 4.0, 5.5], "optB88-vdW": [0.25, 1.21, 2.4, 4.5, 5.9], "RPBE": [0.32, 1.18, 2.8, 4.7, 6.2], "bonds_at_the_saddle": "C–H 1.58 Å", "log10_prefactor": 15.1}, {"step": "CHC* → C2* + H*", "times": "2", "rev-vdW-DF2": [0.28, 1.3, 0.7, 2.9, 4.5], "r²SCAN+rVV10": [0.32, 1.34, 0.3, 2.6, 4.2], "optB88-vdW": [0.27, 1.33, 0.4, 2.6, 4.2], "RPBE": [1.34, 0.2, 2.5, 4.1], "bonds_at_the_saddle": "C–H 1.62 Å", "log10_prefactor": 14.3}, {"step": "CH2* → CH* + H*", "times": "2", "rev-vdW-DF2": [-0.65, 0.05, 12.9, 12.9, 12.9], "r²SCAN+rVV10": [-0.65, 0.06, 12.8, 12.8, 12.9], "optB88-vdW": [-0.65, 0.06, 12.7, 12.8, 12.8], "RPBE": [-0.62, 0.06, 12.8, 12.8, 12.9], "bonds_at_the_saddle": "C–H 1.50 Å", "log10_prefactor": 13.3}, {"step": "CH* → C* + H*", "times": "6", "rev-vdW-DF2": [0.9, 4.3, 5.9, 6.9], "r²SCAN+rVV10": [-0.25, 0.85, 4.9, 6.3, 7.3], "optB88-vdW": [-0.1, 0.95, 3.8, 5.4, 6.6], "RPBE": [0.11, 1.14, 1.8, 3.8, 5.2], "bonds_at_the_saddle": "C–H 1.53 Å", "log10_prefactor": 13.8}, {"step": "C* + N* → CN*", "times": "2", "rev-vdW-DF2": [0.11, 2.07, -8.5, -4.7, -2.0], "r²SCAN+rVV10": [0.22, 2.3, -11.0, -6.7, -3.7], "optB88-vdW": [0.06, 2.01, -7.9, -4.2, -1.6], "RPBE": [-0.34, 1.9, -6.7, -3.2, -0.8], "bonds_at_the_saddle": "C–N 1.89 Å", "log10_prefactor": 13.5}, {"step": "2 H* → H2*, with no saddle by assumption", "times": "17", "note": "Many starts of H2* fell apart as they relaxed on the learned potential PET-MAD, so the simulation lets it split and rejoin with no saddle, beside any path that has one. DFT didn't test that.", "reaction_energy_eV": {"rev-vdW-DF2": 1.43, "r²SCAN+rVV10": 1.67, "optB88-vdW": 1.3, "RPBE": 1.2}}, {"step": "H2* → H2(g)", "times": "17", "rev-vdW-DF2": [0.04, 0.04, 11.6, 11.5, 11.4], "r²SCAN+rVV10": [0.04, 0.04, 11.7, 11.6, 11.5], "optB88-vdW": [0.05, 0.05, 11.5, 11.4, 11.3], "RPBE": [0.0, 0.0, 12.1, 11.9, 11.8], "log10_prefactor": 11.9}]}, {"dose": "AlCl3", "sum": "Co* + 4 C2* → Co(s) + 8 C*", "steps": [{"step": "C2* → 2 C*", "times": "4", "rev-vdW-DF2": [-0.5, 1.18, 0.6, 2.8, 4.3], "r²SCAN+rVV10": [-0.77, 1.17, 0.7, 2.9, 4.3], "optB88-vdW": [-0.38, 1.28, -0.5, 1.8, 3.5], "RPBE": [-0.2, 1.53, -3.1, -0.4, 1.6], "bonds_at_the_saddle": "C–C 2.00 Å", "log10_prefactor": 13.1}, {"step": "Co* → Co(s)", "note": "r²SCAN+rVV10's energy is left out, since the adatom's borrowed change with spin wouldn't cancel against the solid's own. That functional's simulation still uses it.", "reaction_energy_eV": {"rev-vdW-DF2": -0.96, "optB88-vdW": -0.91, "RPBE": -0.7}}]}, {"dose": "H2", "sum": "26 H2(g) + 4 CN* + 12 C* → 4 HCN(g) + 12 CH4(g)", "steps": [{"step": "H2(g) → H2*", "times": "26", "rev-vdW-DF2": [-0.04, 0.0, 5.8, 5.7, 5.7], "r²SCAN+rVV10": [-0.04, 0.0, 5.8, 5.7, 5.7], "optB88-vdW": [-0.05, 0.0, 5.8, 5.7, 5.7], "RPBE": [0.0, 0.0, 5.8, 5.7, 5.7]}, {"step": "H2* → 2 H*, with no saddle by assumption", "times": "26", "note": "Many starts of H2* fell apart as they relaxed on the learned potential PET-MAD, so the simulation lets it split and rejoin with no saddle, beside any path that has one. DFT didn't test that.", "reaction_energy_eV": {"rev-vdW-DF2": -1.43, "r²SCAN+rVV10": -1.67, "optB88-vdW": -1.3, "RPBE": -1.2}}, {"step": "CN* + H* → HCN*", "times": "4", "rev-vdW-DF2": [0.03, 1.0, 2.5, 4.3, 5.7], "r²SCAN+rVV10": [0.03, 1.07, 1.7, 3.7, 5.1], "optB88-vdW": [0.02, 1.03, 2.2, 4.1, 5.4], "RPBE": [0.11, 0.99, 2.5, 4.4, 5.7], "bonds_at_the_saddle": "C–H 1.41 Å", "log10_prefactor": 13.1}, {"step": "HCN* → HCN(g)", "times": "4", "rev-vdW-DF2": [2.29, 2.29, -6.8, -2.6, 0.3], "r²SCAN+rVV10": [2.67, 2.67, -10.8, -5.9, -2.5], "optB88-vdW": [2.17, 2.17, -5.5, -1.6, 1.2], "RPBE": [1.47, 1.47, 1.9, 4.6, 6.4], "log10_prefactor": 17.5}, {"step": "C* + H* → CH*", "times": "12", "rev-vdW-DF2": [1.04, 2.1, 4.0, 5.4], "r²SCAN+rVV10": [0.25, 1.1, 1.4, 3.5, 4.9], "optB88-vdW": [0.1, 1.05, 2.0, 3.9, 5.3], "RPBE": [-0.11, 1.03, 2.2, 4.1, 5.5], "bonds_at_the_saddle": "C–H 1.53 Å", "log10_prefactor": 13.2}, {"step": "CH* + H* → CH2*", "times": "12", "rev-vdW-DF2": [0.65, 0.69, 5.7, 7.0, 8.0], "r²SCAN+rVV10": [0.65, 0.7, 5.6, 6.9, 7.9], "optB88-vdW": [0.65, 0.71, 5.5, 6.9, 7.9], "RPBE": [0.62, 0.68, 5.8, 7.1, 8.1], "bonds_at_the_saddle": "C–H 1.50 Å", "log10_prefactor": 13.1}, {"step": "CH2* + H* → CH3*", "times": "12", "rev-vdW-DF2": [0.11, 0.5, 6.8, 7.8, 8.6], "r²SCAN+rVV10": [0.19, 0.62, 5.5, 6.8, 7.7], "optB88-vdW": [0.01, 0.44, 7.4, 8.3, 9.0], "RPBE": [0.02, 0.45, 7.3, 8.2, 8.9], "bonds_at_the_saddle": "C–H 1.72 Å", "log10_prefactor": 12.2}, {"step": "CH3* + H* → CH4*", "times": "12", "rev-vdW-DF2": [0.46, 1.06, 2.0, 4.1, 5.6], "r²SCAN+rVV10": [0.7, 1.21, 0.3, 2.7, 4.4], "optB88-vdW": [0.29, 1.0, 2.6, 4.6, 6.0], "RPBE": [-0.03, 0.9, 3.7, 5.5, 6.7], "bonds_at_the_saddle": "C–H 1.51 Å", "log10_prefactor": 13.4}, {"step": "CH4* → CH4(g)", "times": "12", "rev-vdW-DF2": [0.12, 0.12, 11.6, 11.6, 11.6], "r²SCAN+rVV10": [11.5, 11.5, 11.5], "optB88-vdW": [0.15, 0.15, 11.2, 11.3, 11.3], "RPBE": [-0.05, 0.0, 13.0, 13.1, 12.8], "log10_prefactor": 12.6}]}]}, "competing_reactions": {"fastest_steps_of_each_reactant_and_ligand": {"Co(iPr-amd)2*": [{"step": "Co(iPr-amd)2* → Co(CH3CH(CH2)NC(CH3)NCH(CH3)CH3)(iPr-amd)* + H*", "values": "as above"}, {"step": "Co(iPr-amd)2* → Co(iPr-amd)* + iPr-amd*", "note": "Its top is the highest of several saddles.", "rev-vdW-DF2": [-1.31, 0.62, 4.1, 5.2, 5.9], "r²SCAN+rVV10": [7.4, 7.9, 8.2], "optB88-vdW": [-1.06, 0.81, 2.1, 3.5, 4.5], "RPBE": [-0.94, 1.41, -4.3, -1.8, 0.0], "bonds_at_the_saddle": "Co–N 2.64 Å", "log10_prefactor": 10.6}, {"step": "Co(iPr-amd)2* → Co(iPr-amd)2(g)", "rev-vdW-DF2": [2.75, 2.75, -8.0, -2.9, 0.6], "r²SCAN+rVV10": [2.15, 2.15, -1.6, 2.4, 5.1], "optB88-vdW": [2.95, 2.95, -10.2, -4.7, -0.9], "RPBE": [-0.74, 0.0, 13.0, 13.1, 13.1], "log10_prefactor": 21.3}], "AlCl3*": [{"step": "AlCl3* → AlCl2* + Cl*, with no saddle by assumption", "note": "Many starts of AlCl3* fell apart as they relaxed on the learned potential PET-MAD, so the simulation lets it split and rejoin with no saddle, beside any path that has one. DFT didn't test that.", "reaction_energy_eV": {"rev-vdW-DF2": -0.4, "r²SCAN+rVV10": -0.63, "optB88-vdW": -0.3, "RPBE": -0.29}}, {"step": "AlCl3* → AlCl2* + Cl*", "note": "Its top is the highest of several saddles.", "rev-vdW-DF2": [-0.4, 8.6, 9.3, 9.8], "r²SCAN+rVV10": [-0.63, 0.2, 10.2, 10.6, 10.9], "optB88-vdW": [-0.3, 0.43, 7.8, 8.6, 9.1], "RPBE": [-0.29, 0.48, 7.2, 8.1, 8.8], "bonds_at_the_saddle": "Al–Cl 2.51 Å", "log10_prefactor": 12.4}, {"step": "AlCl3* → AlCl3(g)", "rev-vdW-DF2": [1.95, 1.95, -3.9, -0.4, 2.0], "r²SCAN+rVV10": [2.07, 2.07, -5.1, 1.1], "optB88-vdW": [1.96, 1.96, -4.0, -0.5, 1.9], "RPBE": [0.97, 0.97, 6.6, 8.2, 9.3], "log10_prefactor": 16.7}], "H2*": [{"step": "H2* → H2(g)", "values": "as above"}, {"step": "H2* → 2 H*", "rev-vdW-DF2": [-1.43, 0.07, 10.5, 10.5, 10.6], "r²SCAN+rVV10": [-1.67, 0.01, 11.1, 11.1, 11.1], "optB88-vdW": [-1.3, 0.08, 10.3, 10.4, 10.5], "RPBE": [-1.2, 0.15, 9.6, 9.8, 10.0], "bonds_at_the_saddle": "H–H 0.76 Å", "log10_prefactor": 11.1}], "iPr-amd*": [{"step": "iPr-amd* → CH3CH(CH2)NC(CH3)NCH(CH3)CH3* + H*", "values": "as above"}]}, "the_precursor_alone": {"about": "One dose and purge of the precursor on the clean face at 400 °C, in rev-vdW-DF2's simulation.", "gases_given_off_less_taken_up_per_nm2": {"H2(g)": 7.7, "CH3CN(g)": 0.91, "Co(iPr-amd)2(g)": -0.53, "HCN(g)": 0.05}, "left_on_each_nm2": {"C2*": 2.2, "CN*": 1.2, "C*": 1.0, "Co*": 0.21}, "one_of_its_routes": "Co(iPr-amd)2(g) → Co(s) + 2 CH3CN(g) + 14 H2(g) + 4 C2* + 2 CN* + 2 C*", "steps": [{"step": "Co(iPr-amd)2(g) → Co(iPr-amd)2*", "values": "as above"}, {"step": "Co(iPr-amd)2* → Co(CH3CH(CH2)NC(CH3)NCH(CH3)CH3)(iPr-amd)* + H*", "values": "as above"}, {"step": "Co(CH3CH(CH2)NC(CH3)NCH(CH3)CH3)(iPr-amd)* → Co(iPr-amd)* + CH3CH(CH2)NC(CH3)NCH(CH3)CH3*", "values": "as above"}, {"step": "Co(iPr-amd)* → Co* + iPr-amd*", "values": "as above"}, {"step": "iPr-amd* → CH3CH(CH2)NC(CH3)NCH(CH3)CH3* + H*", "values": "as above"}, {"step": "CH3CH(CH2)NC(CH3)NCH(CH3)CH3* → CH3CH(CH)NC(CH3)NCH(CH3)CH3* + H*", "times": "2", "values": "as above"}, {"step": "CH3CH(CH)NC(CH3)NCH(CH3)CH3* → CH3CH(CH3)NC(CH3)N* + CH3CHCH*", "times": "2", "values": "as above"}, {"step": "CH3CH(CH3)NC(CH3)N* → CH3CH(CH2)NC(CH3)N* + H*", "times": "2", "values": "as above"}, {"step": "CH3CH(CH2)NC(CH3)N* → CH3C(N)NCH(CH2)CH2* + H*", "times": "2", "values": "as above"}, {"step": "CH3C(N)NCH(CH2)CH2* → CH3C(N)NCH(CH)CH2* + H*", "times": "2", "values": "as above"}, {"step": "CH3C(N)NCH(CH)CH2* → CH3C(N)N* + CH2CHCH*", "times": "2", "values": "as above"}, {"step": "CH3C(N)N* → CH3CN* + N*", "times": "2", "values": "as above"}, {"step": "CH2CHCH* → CHCHCH* + H*", "times": "2", "values": "as above"}, {"step": "CH3CHCH* → CH3CHC* + H*", "times": "2", "values": "as above"}, {"step": "CHCHCH* → C2H2* + CH*", "times": "2", "values": "as above"}, {"step": "CH3CHC* → CH3CC* + H*", "times": "2", "values": "as above"}, {"step": "CH3CC* → CH2CC* + H*", "times": "2", "values": "as above"}, {"step": "CH2CC* → CHCC* + H*", "times": "2", "values": "as above"}, {"step": "CH3CN* → CH3CN(g)", "times": "2", "rev-vdW-DF2": [2.17, 2.17, -5.2, -1.4, 1.4], "r²SCAN+rVV10": [2.52, 2.52, -9.0, -4.4, -1.3], "optB88-vdW": [2.06, 2.06, -4.2, -0.5, 2.1], "RPBE": [1.17, 1.17, 5.4, 7.4, 8.8], "log10_prefactor": 17.7}, {"step": "CHCC* → C2* + CH*", "times": "2", "values": "as above"}, {"step": "C2H2* → CHC* + H*", "times": "2", "values": "as above"}, {"step": "CHC* → C2* + H*", "times": "2", "values": "as above"}, {"step": "CH* → C* + H*", "times": "4", "values": "as above"}, {"step": "C* + N* → CN*", "times": "2", "values": "as above"}, {"step": "2 H* → H2*, with no saddle by assumption", "times": "14", "values": "as above"}, {"step": "H2* → H2(g)", "times": "14", "values": "as above"}, {"step": "Co* → Co(s)", "values": "as above"}]}, "by_thermodynamics": {"about": "Each reactant's most favourable overall reaction by itself or with the film, whatever its rate, among the calculated solids and this network's gases, by rev-vdW-DF2's free energy at 300 °C.", "Co(iPr-amd)2": {"reaction": "4 CoAl(s) + Co(iPr-amd)2(g) → 4 AlN(s) + 5 Co(s) + 15/2 C(s) + 17/2 CH4(g)", "electronic energy, and free energy at 200, 300 and 400 °C with each gas at 1 bar, in eV": {"rev-vdW-DF2": [-12.08, -17.25, -18.17, -19.05], "r²SCAN+rVV10": [-13.03, -18.2, -19.11, -20.0], "optB88-vdW": [-12.96, -18.13, -19.04, -19.93], "RPBE": [-10.82, -15.99, -16.9, -17.79]}, "agreement": "The functionals agree on the sign at 300 °C, where they differ by up to 2.21 eV, or 12% of its mean size."}, "AlCl3": {"reaction": "AlCl3(g) → 1/2 [AlCl3]2(g)", "electronic energy, and free energy at 200, 300 and 400 °C with each gas at 1 bar, in eV": {"rev-vdW-DF2": [-0.63, -0.22, -0.06], "r²SCAN+rVV10": [-0.72, -0.3, -0.23, -0.15], "optB88-vdW": [-0.65, -0.24, -0.16, -0.08], "RPBE": [-0.46, -0.05, 0.03, 0.11]}}, "H2": "none"}, "decomposition_in_the_gas": {"method": "Single points in Gaussian bases in our DFT code, on PBE0-D3(BJ) structures, for the single steps that a search with the learned potential OrbMol-v2 found likeliest. Saddles have transition-state theory's rates, and bonds that break without one a ceiling, from rejoining at every collision. The rates are for 10 Pa of the vapour in 100 Pa of N2, and are forward ones alone, so less is lost where the products rejoin. Surfaces, chains and routes of several steps aren't counted, and can be far faster. Against 5 measured rates of silanes' and aluminium alkyls' eliminations at high pressure, the rates were off by a mean factor of 18.1 in ωB97M-V, 19.8 in PBE0-D3(BJ) and 86.0 in r²SCAN-D4. As free-energy barriers, in ωB97M-V, 8 differences between them of over 0.2 eV (0.68 on average) were 29% off, and 100% had the right sign. So ωB97M-V missed our pass mark (tenfold, with differences under 50% off and 85% right in sign). No transition metal's rate was checked, nor the slowing at low pressure. These rates aren't in the simulation.", "Co(iPr-amd)2": {"fastest_at_400_°C": "Co(iPr-amd)2 → CoH(iPr-amd) + CH3CH(CH3)NC(CH3)NC(CH3)CH3", "log10 of the calculated channels' forward rate per second at 200, 300 and 400 °C": {"ωB97M-V": [-5.5, -2.3, 0.0], "PBE0-D3(BJ)": [-6.2, -1.9, 0.3], "r²SCAN-D4": [-5.7, -0.9, 1.3], "ωB97M(2)": [-6.5, -2.5, -0.1]}}, "AlCl3": {"fastest_at_400_°C": "AlCl3 → AlCl2 + Cl", "log10 of a ceiling on the calculated channels' forward rate per second at 200, 300 and 400 °C": {"ωB97M-V": [-40.4, -30.4, -24.0], "PBE0-D3(BJ)": [-38.6, -28.8, -22.6], "r²SCAN-D4": [-38.8, -29.1, -22.9], "ωB97M(2)": [-39.3, -29.6, -23.4], "CCSD(T)": [-39.3, -29.6, -23.4]}, "notes_on_the_results": {"doubts": ["The splitting of Al2Cl6 isn't counted as decomposition. In ωB97M-V, 0.134% of the formula units in 10 Pa are single AlCl3 at 100 °C, and 99.8% at 400 °C. The total lacks their reactions with each other, and the oligomers' own channels."]}}, "H2": {"fastest_at_400_°C": "H2 → 2 H", "log10 of a ceiling on the calculated channels' forward rate per second at 200, 300 and 400 °C": {"ωB97M-V": [-39.8, -31.6, -25.8], "PBE0-D3(BJ)": [-38.0, -30.1, -24.5], "r²SCAN-D4": [-39.4, -31.3, -25.6], "ωB97M(2)": [-39.8, -31.6, -25.8], "CCSD(T)": [-40.2, -31.9, -26.1]}}}}, "simulated_growth": {"about": "Simulated every 25 °C. Growth is the metal's atoms a nm² in the last cycle, and counts from 0.15. It's unlimited, as in chemical vapour deposition, if it's over 30 or if a dose of the precursor by itself still deposits over a quarter as much after 200 to 1,900 s of it, on the shared steps, which lack any traps or routes that this cycle's add. That deposit may then still be changing, by tenfold or more. What one reactant deposits otherwise is named at about that share, and etching is a net loss of the metal. Such rates assume an endless supply of gas. Self-limited growth needn't be saturated, since the cycle may clear the residues that stop a reactant by itself. A window is where growth is self-limited, the metal's share of the deposit is within 9 at.% of the film's, the precursor doesn't go on depositing with its residues, and no foreign solid is named. One is named only if it's favoured at the end of every dose (in unlimited growth, of the precursor's), among the elements and the incomplete set of compounds, nearly all binary, that were calculated. The face also has to hold over one atom a nm² of each of its foreign elements, even if only in whole ligands, so a solid may be favoured within a window too. Of several, the one that gains most for each of its atoms is named, though another may be more stable. All four functionals put every checked deposition from a halide, a carbonyl or RuO4 too far uphill, by about half of its enthalpy's mean size, so a lack of growth, or etching, may be false even where they agree.", "doubt": "As the precursor lands, a ligand already lets go of much of its hold on the metal, so its binding includes that, and its first barriers aren't those of the whole molecule. Whether a search finds such a form is partly chance, and can make similar precursors' binding differ by over 2 eV. The precursor's carbon has no sink in the model's main runs, so any that stays shuts the face, and limits the growth by assumption. A lack of deposition by the precursor alone, or a window's upper end, is therefore no sign that it's stable. In the other limit, if its carbon can also become graphite with no barrier, which may be too easy, the precursor alone first goes on depositing at 475 °C in rev-vdW-DF2. Only bare C atoms and chains become graphite, so any other fragments can jam the face, and delay that by over 100 K. Each functional takes free Co(iPr-amd)2 at its own lowest spin, with 1 unpaired electron in rev-vdW-DF2, but 3 in r²SCAN+rVV10 and 3 in RPBE. On the face they all began from rev-vdW-DF2's spin, so one that favours another may bind it too weakly, by up to several tenths of an eV.", "rev-vdW-DF2": {"outcomes": {"50 to 225 °C": "no growth of CoAl, with solid AlN favoured", "250 °C": "self-limited growth, off the film's composition, with solid AlN favoured", "275 to 300 °C": "no growth of CoAl, with solid AlN favoured", "325 to 375 °C": "self-limited growth, off the film's composition, with solid AlN favoured", "400 °C": "self-limited growth, off the film's composition", "425 to 450 °C": "self-limited growth", "475 °C": "self-limited growth; a dose converts or removes nearly all of the main solid within reach, so the amounts may depend on that assumed depth", "500 °C": "self-limited growth, off the film's composition; a dose converts or removes nearly all of the main solid within reach, so the amounts may depend on that assumed depth", "525 to 625 °C": "self-limited growth, off the film's composition", "650 °C": "no growth of CoAl"}, "°C": [100, 150, 200, 250, 300, 350, 400], "Co in a cycle": [0.0068, 0.0063, 0.014, 0.18, 0.087, 0.33, 0.46], "Al in a cycle": [0, 0, 0, -0.015, -0.016, 0.011, 0.23], "Co from the precursor alone, with no sink for its carbon": [0, 0, 0, 0, 0, 0, 0], "Co from the precursor alone, if its residues can form solids, and its carbon graphite, with no barrier": [0, 0.014, 0.0054, 0, 0, 0.008, 0.0084], "still_changing_in_the_last_cycle": "150 and 250 °C", "C left in broken ligands by its first dose": [13, 13, 12, 10, 8.7, 7.7, 6.6], "at_225_°C_where_the_cycles_give_no_growth": {"left_on_each_nm2": {"AlCl*": 6.7, "NH*": 3.9, "N*": 2.2, "H*": 2.1}}}, "r²SCAN+rVV10": {"outcomes": {"50 to 350 °C": "no growth of CoAl, with solid AlN favoured", "375 to 500 °C": "self-limited growth, off the film's composition, with solid AlN favoured", "525 to 575 °C": "self-limited growth", "600 °C": "self-limited growth; a dose converts or removes nearly all of the main solid within reach, so the amounts may depend on that assumed depth", "625 °C": "no growth of CoAl; a dose converts or removes nearly all of the main solid within reach, so the amounts may depend on that assumed depth", "650 °C": "etching; a dose converts or removes nearly all of the main solid within reach, so the amounts may depend on that assumed depth"}, "°C": [100, 150, 200, 250, 300, 350, 400], "Co in a cycle": [0, 0, 0.0051, 0.011, 0.04, 0.23], "Al in a cycle": [0, 0, 0, 0, 0, 0, 0], "Co from the precursor alone, with no sink for its carbon": [0, 0, 0, 0, 0, 0, 0], "Co from the precursor alone, if its residues can form solids, and its carbon graphite, with no barrier": [0, 0, 0.0099, 0, 0, 0, 0], "C left in broken ligands by its first dose": [15, 13, 13, 12, 9.0, 7.3, 5.6], "at_350_°C_where_the_cycles_give_no_growth": {"left_on_each_nm2": {"AlCl*": 7.6, "N*": 3.2, "H*": 0.2}, "most_limiting_step": "NH2* + H* → NH3*, in the dose and purge of H2. Its barrier on the bare face is 1.41 eV. Made ten times faster both ways, it raises the growth a few cycles later from 0.13 to 0.27, the most of 34 tried that pile up no residue. Over the last 20 of 200 more cycles the mean growth is 0.27 with that haste, and 0.13 without."}}, "optB88-vdW": {"outcomes": {"50 to 200 °C": "no growth of CoAl, with solid AlN favoured", "225 to 375 °C": "self-limited growth, off the film's composition, with solid AlN favoured", "400 to 600 °C": "self-limited growth, off the film's composition", "625 °C": "no growth of CoAl", "650 °C": "etching"}, "°C": [100, 150, 200, 250, 300, 350, 400], "Co in a cycle": [0.0089, 0.016, 0.053, 0.25, 0.28, 0.63, 0.78], "Al in a cycle": [0, -0.0051, -0.018, 0, 0, 0, 0.017], "Co from the precursor alone, with no sink for its carbon": [0, 0, 0, 0, 0, 0, 0], "Co from the precursor alone, if its residues can form solids, and its carbon graphite, with no barrier": [0, 0.017, 0.0068, 0, 0, 0.0054, 0.024], "still_changing_in_the_last_cycle": "125 to 150 and 250 to 300 °C", "earlier_cycles_that_did_grow_where_the_last_doesn't,_if_ten_or_more": {"200 °C": 13}, "C left in broken ligands by its first dose": [12, 13, 12, 8.7, 8.1, 7.6, 7.4], "at_200_°C_where_the_cycles_give_no_growth": {"left_on_each_nm2": {"AlCl*": 7.6, "NH*": 6.0, "H*": 0.78, "N*": 0.46}, "most_limiting_step": "H* + N* → NH*, in the dose and purge of H2. Its barrier on the bare face is 1.55 eV. Made ten times faster both ways, it raises the growth a few cycles later from 0.053 to 0.25, the most of 37 tried that pile up no residue. Over the last 20 of 200 more cycles the mean growth is 0.14 with that haste, and 0.064 without."}}, "RPBE": {"outcomes": {"50 to 475 °C": "no growth of CoAl", "500 to 550 °C": "etching", "575 to 650 °C": "etching; a dose converts or removes nearly all of the main solid within reach, so the amounts may depend on that assumed depth"}, "°C": [100, 150, 200, 250, 300, 350, 400], "Co in a cycle": [0, 0, 0, 0, 0, 0, 0], "Al in a cycle": [0, 0, 0, 0, 0, -0.034, -0.023], "Co from the precursor alone, with no sink for its carbon": [0, 0, 0, 0, 0, 0, 0], "Co from the precursor alone, if its residues can form solids, and its carbon graphite, with no barrier": [0, 0, 0, 0, 0, 0, 0], "still_changing_in_the_last_cycle": "375 to 425 °C", "where_the_film_loses_almost_only_Al,_which_can't_last": "75 and 350 °C", "C left in broken ligands by its first dose": [0, 0, 0, 0, 0, 0, 0], "at_400_°C_where_the_cycles_give_no_growth": {"left_on_each_nm2": {"Co*": 2.0, "AlCl*": 0.26}}}, "rev-vdW-DF2, if every adsorbate crowds every other": {"50 °C": "no growth of CoAl", "75 to 175 °C": "no growth of CoAl, with solid AlN favoured", "200 to 300 °C": "self-limited growth, off the film's composition, with solid AlN favoured", "325 to 625 °C": "self-limited growth, off the film's composition", "650 °C": "etching"}, "rev-vdW-DF2, if a metal atom can join or leave the film with one halogen, as at a kink": {"50 to 225 °C": "no growth of CoAl, with solid AlN favoured", "250 °C": "self-limited growth, off the film's composition, with solid AlN favoured", "275 to 300 °C": "no growth of CoAl, with solid AlN favoured", "325 to 375 °C": "self-limited growth, off the film's composition, with solid AlN favoured", "400 °C": "self-limited growth, off the film's composition", "425 to 450 °C": "self-limited growth", "475 °C": "self-limited growth; a dose converts or removes nearly all of the main solid within reach, so the amounts may depend on that assumed depth", "500 °C": "self-limited growth, off the film's composition; a dose converts or removes nearly all of the main solid within reach, so the amounts may depend on that assumed depth", "525 to 625 °C": "self-limited growth, off the film's composition", "650 °C": "no growth of CoAl"}}, "one_simulated_cycle": {"about": "Cycle 100 of rev-vdW-DF2's simulation at 350 °C, on each nm². Only the largest amounts are given.", "doses": [{"dose": "Co(iPr-amd)2", "gases_given_off_less_taken_up": {"H2(g)": 4.4, "Co(iPr-amd)2(g)": -0.33, "CH3CN(g)": 0.32, "Al(iPr-amd)Cl2(g)": 0.07, "HCN(g)": 0.02, "AlCl3(g)": 0.0056}, "left_after_its_purge": {"AlCl*": 3.9, "Cl*": 2.1, "CN*": 2.1, "N*": 0.93, "C*": 0.74, "C2*": 0.59}, "change_in_solids": {"CoAl(s)": 0.28, "Co(s)": 0.045}}, {"dose": "AlCl3", "gases_given_off_less_taken_up": {"AlCl3(g)": -0.071, "[AlCl3]2(g)": -0.01}, "left_after_its_purge": {"AlCl*": 4.6, "CN*": 2.5, "Cl*": 1.8, "C*": 0.91, "N*": 0.63}, "change_in_solids": {"CoAl(s)": -0.53, "Co(s)": 0.53}}, {"dose": "H2", "gases_given_off_less_taken_up": {"H2(g)": -6.5, "CH4(g)": 2.6, "HCN(g)": 0.7, "NH3(g)": 0.11, "HCl(g)": 0.083, "AlCl3(g)": 0.012}, "left_after_its_purge": {"AlCl*": 4.3, "N*": 2.2, "Cl*": 1.9, "Co*": 0.2, "CN*": 0.075}, "change_in_solids": {"CoAl(s)": 0.26, "Co(s)": -0.26}}]}, "simulated_window_up_to_400_°C": {"rev-vdW-DF2": "none", "r²SCAN+rVV10": "none", "optB88-vdW": "none", "RPBE": "none", "agreement": "No functional has one.", "rev-vdW-DF2, if every adsorbate crowds every other": "none", "rev-vdW-DF2, if a metal atom can join or leave the film with one halogen, as at a kink": "none", "self-limited growth, without the window's other conditions": {"rev-vdW-DF2": "250 and 325 to 400 °C", "r²SCAN+rVV10": "375 to 400 °C", "optB88-vdW": "225 to 400 °C", "RPBE": "none"}}}